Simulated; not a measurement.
{"step": "AlH* → Al* + H*", "face": "Cu(111)", "about": "Part of a network of reactions for the thermal atomic layer deposition of Cu on itself. The slab was cut from the crystal at rev-vdW-DF2's lattice (a = 3.608 Å), and is 6.2 Å thick, with its lowest 50% of atoms held. In rev-vdW-DF2's tests of this slab with Cl, CO and an adatom, a finer k-mesh than the energies' moved an energy of adsorption by up to 0.02 eV (1.4%), a wider cell (where the site was the same) by 0.03 eV (2.2%), and more held layers by 0.04 eV (3.0%), where the percentages are of those energies' mean size.", "method": "Plane-wave PAW DFT in our DFT code. rev-vdW-DF2 made the structures and vibrations, from starts that learned potentials proposed, and r²SCAN+rVV10, optB88-vdW and RPBE are single points on those structures. optB88-vdW is close kin to rev-vdW-DF2, so their agreement shows little, and RPBE has no dispersion, so it binds large fragments too weakly. A star marks what is adsorbed. Each fragment is alone in its cell on a clean face, where a film that grows is crowded and rough. Energies are electronic, with no zero-point energy unless they say so. The slab is Cu64, with its lowest 32 atoms held, in a cell of 0.90 nm² by 22.5 Å, with a dipole correction. Its k-mesh is 2×2 shifted for structures and 4×4 shifted for energies, which are extrapolated from a Gaussian smearing of 0.2 eV. Each energy had a search for lower electronic states. rev-vdW-DF2's also tested for a magnet, and the other methods have spin only where it found one. Wavenumbers are with the slab held still, so by the reduced mass the stretch of a bond to one of its atoms is too low, by up to about half where that atom is much the lighter. Reactants and products are each at their lowest found, and apart, from runs that aren't among those timed here. Atoms count as bonded within 1.22 times the sum of their covalent radii plus 0.1 Å, and hollows of different stacking aren't told apart.", "search": "The learned potential PET-MAD began 18 scans and 40 guesses with the bonds half made, and refined the lowest, which it also tried at 24 other places. Another learned potential climbed from 32 copies of the lowest tops. DFT tried 2 of the lowest paths, and a lower one may exist. Moves between sites and conformers are taken to be faster than the step. One calculator jumped between all these structures, which is the likely cause of any warning on its trajectory's energy.", "known_errors": ["Against 15 barriers of small molecules on Ru, Rh, Ir and NiAl, derived from measurements (three are those of functionals that match molecular beams, one of them RPBE), the mean absolute error was 0.41 eV (46% of the mean size) in rev-vdW-DF2, 0.50 (55%) in r²SCAN+rVV10, 0.35 (39%) in optB88-vdW and 0.16 (18%) in RPBE. On average rev-vdW-DF2 put the 7 from the gas 0.56 eV (77%) too low, the 5 splittings on the surface 0.29 eV (31%) too low and the 3 recombinations 0.28 eV (22%) too high. In rev-vdW-DF2, 29 differences between them of over 0.2 eV (0.87 on average) were 58% off, and 86% had the right sign. So rev-vdW-DF2 missed our pass mark (0.2 eV and 25%, with differences under 50% off and 85% right in sign). RPBE met it. Trends between faces are barely tested. No measured case had a halogen, a precursor or a large ligand, or was on Mo or a silicide.", "In all 26 whole reactions that were checked against tabulated enthalpies (of metal halides, carbonyls and RuO₄), all four methods put the way from the gaseous precursor to the film too far uphill, by a mean 1.6 to 1.9 eV a molecule (47% to 57% of the mean size). Their spread doesn't show this error, and how it's shared among the steps is unknown.", "A random 162 steps were searched again on PET-MAD alone, about three times as hard and from another seed. In rev-vdW-DF2 its top was over 0.1 eV lower (about 14% of a typical barrier) in 24, and that much higher in 11. Only 10 of the lower ones were converged saddles that lead to the products, and those were at most 0.5 eV lower.", "As a test of the program alone, VASP made r²SCAN+rVV10 single points on the same structures for 1099 steps of smaller fragments without spin. Its barriers differed from our DFT code's by a mean 0.004 eV (0.6% of their mean size), and by at most 0.03."], "outcome": "The top is a saddle that was converged on DFT's forces, with a negative curvature along its mode. DFT relaxations from its two sides gave the structures before and after it. Those could stop at 0.05 eV/Å, so either may be a shelf and no true minimum.", "top_above_the_reactants_eV": {"rev-vdW-DF2": 0.55, "r²SCAN+rVV10": 0.56, "optB88-vdW": 0.6, "RPBE": 0.71, "range": "0.16 eV, 26% of their mean size (0.05 eV without RPBE)"}, "reaction_energy_eV": {"rev-vdW-DF2": 0.23, "r²SCAN+rVV10": 0.21, "optB88-vdW": 0.29, "RPBE": 0.4, "range": "0.19 eV, 67% of their mean size (0.08 eV without RPBE)", "signs": "agree"}, "rates": {"about": "By transition-state theory, at kT/h over the highest in free energy of the top and the two sides, with no tunnelling, diffusion or count of equivalent paths. Where two fragments meet, a constant is per site, and is to be multiplied by both coverages. The adsorbate's atoms vibrate harmonically on a rigid slab, with imaginary modes and those under 50 cm⁻¹ raised to that, which understates the entropy of what is loosely bound.", "°C": [200, 300, 400], "forward": {"rev-vdW-DF2_zero_point_change_to_the_top_eV": -0.05, "rev-vdW-DF2_prefactor_over_the_top_at_300_°C_per_s": "6.1e+12", "log10_rate_constant_per_s": {"rev-vdW-DF2": [7.4, 8.4, 9.1], "r²SCAN+rVV10": [7.3, 8.3, 9.0], "optB88-vdW": [6.9, 8.0, 8.7], "RPBE": [5.7, 7.0, 7.9], "range": [1.7, 1.4, 1.2], "range_without_RPBE": [0.5, 0.4, 0.4]}}, "backward": {"rev-vdW-DF2_zero_point_change_to_the_top_eV": -0.05, "rev-vdW-DF2_prefactor_over_the_top_at_300_°C_per_s": "1.1e+13", "log10_rate_constant_per_s": {"rev-vdW-DF2": [10.1, 10.7, 11.1], "r²SCAN+rVV10": [9.7, 10.4, 10.8], "optB88-vdW": [10.2, 10.8, 11.2], "RPBE": [10.2, 10.8, 11.2], "range": [0.5, 0.4, 0.4], "range_without_RPBE": [0.5, 0.4, 0.4]}}}, "in_rev-vdW-DF2": {"apart": {"AlH*": "Al to 3 Cu", "Al*": "Al to 3 Cu", "H*": "H to 3 Cu"}, "along_the_path": {"before": {"eV_against_the_top_on_the_structures_mesh": -0.02, "parting_Al1–H2_Å": 1.84, "bonded": "Al to 3 Cu; H to 1 Cu"}, "top": {"eV_against_the_top_on_the_structures_mesh": 0.0, "parting_Al1–H2_Å": 1.94, "bonded": "Al to 3 Cu; H to 1 Cu"}, "after": {"eV_against_the_top_on_the_structures_mesh": -0.31, "parting_Al1–H2_Å": 4.06, "bonded": "Al to 3 Cu; H to 3 Cu"}}, "at_the_top": {"bonds_to_the_slab_Å": {"Al1–Cu(s)": [2.43, 2.44, 2.44], "H2–Cu(s)": [1.62]}, "own_bonds_Å": {"Al1–H2": 1.94}, "bader_charge_e": 0.52, "bader_charges_e": {"Al1": 0.96, "H2": -0.44}, "work_function_eV": {"clean": 5.02, "with_it": 4.68}, "d_band_centre_of_the_bonded_atoms_when_clean_eV": -2.44, "largest_move_of_a_slab_atom_Å": 0.09, "wavenumbers_cm-1": "265i 109 135 233 513 1332", "structure_Å": "Al1 0.00 0.00 1.88; H2 -0.60 -1.80 1.48; Cu(s) 0.03 -1.54 0.01; Cu(s) -1.28 0.82 -0.03; Cu(s) 1.34 0.79 0.00"}}, "run_times": ["a search for a fragment's poses with the learned potential PET-MAD (66 atoms): 111 s on 16 vCPUs (AMD EPYC).", "a search for a step's saddles with the learned potential PET-MAD (66 atoms): 515 s on 16 vCPUs (AMD EPYC).", "rev-vdW-DF2 search for a saddle and its ends in our DFT code, with the learned potential PET-MAD choosing the steps, 2 runs (66 atoms): 364 to 437 s each on 16 vCPUs (AMD EPYC).", "rev-vdW-DF2 relaxation of a slab in our DFT code (64 atoms): 33 s on 16 vCPUs (AMD EPYC).", "rev-vdW-DF2 single point on a slab in our DFT code, with a search for lower electronic states, 3 runs (64 to 66 atoms): 61 to 369 s each on 16 vCPUs (AMD EPYC, Intel Xeon).", "r²SCAN+rVV10 single point on a slab in our DFT code, with a search for lower electronic states, 2 runs (64 to 66 atoms): 156 to 229 s each on 16 vCPUs (AMD EPYC).", "optB88-vdW single point on a slab in our DFT code, with a search for lower electronic states, 2 runs (64 to 66 atoms): 36 to 51 s each on 16 vCPUs (AMD EPYC).", "RPBE single point on a slab in our DFT code, with a search for lower electronic states, 2 runs (64 to 66 atoms): 42 to 54 s each on 16 vCPUs (AMD EPYC, Intel Xeon).", "searches for saddles and their ends with a learned potential, and not DFT (66 atoms): 16 s on one shared H100.", "rev-vdW-DF2 force constants of an adsorbate by finite differences in our DFT code (66 atoms): 133 s on 16 vCPUs (AMD EPYC)."]}